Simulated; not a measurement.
{"formula": "Ta6S", "space_group": "P-1", "property": "vacancy", "of": {"defect": "Ta vacancy", "site": ["Ta", "2i", 0.0022, 0.3707, 0.2949], "charge": 0}, "method": {"name": "r²SCAN supercell, relaxed in a fixed cell", "program": "dft", "known_error": "In 25 pure metals the vacancy's energy was 0.3 eV from the measured one on average and up to 1.1 eV off; no alloy or metallic compound was checked, and of magnetic compounds only two oxides, whose O vacancies were 0.3 and 0.9 eV too high."}, "notes": ["It is in a supercell of 56 atoms that repeats every 9.8 Å.", "In the compound the chemical potential of Ta is at most its element's, and wherever it is lower, the vacancy costs less by as much.", "An element's sites are numbered in the order in which the structure lists them.", "The values leave out spin–orbit coupling."], "values": {"formation_energy_with_its_atom_put_in_its_element_eV": 2.89, "the_same_with_no_atom_moved_eV": 3.25, "element_as": "bcc Ta (space group Im-3m)", "change_of_net_moment_muB": 0.0}, "structure": {"cell": {"a": 5.246, "b": 7.547, "c": 7.548, "alpha": 113.9, "beta": 98.35, "gamma": 109.03}, "sites": [["Ta", "1a", 0, 0, 0], ["Ta", "1d", 0.5, 0, 0], ["Ta", "2i", 0.0022, 0.3707, 0.2949], ["Ta", "2i", 0.1498, 0.721, 0.1501], ["Ta", "2i", 0.2283, 0.0641, 0.6911], ["Ta", "2i", 0.441, 0.2262, 0.4092], ["Ta", "2i", 0.4719, 0.4248, 0.1362], ["S", "2i", 0.0733, 0.3001, 0.585]], "relaxed_in": "r²SCAN", "starting_structure": "a measured one from the Crystallography Open Database"}, "ground_state": {"method": "r²SCAN", "program": "dft", "energy_above_hull_meV_per_atom": 0, "magnetic_order": "none"}, "notes_on_the_results": {"notes": ["Of the sites that DFT relaxed, the cheapest is Ta3.", "Relaxing moves the nearest atoms: 2 S by 0.14 Å inwards on average; 4 Ta by between 0.14 Å inwards and 0.02 Å outwards.", "A learned potential (PET-OMat) gave DFT its first guesses, and found no other low minimum by pushing the atoms around this vacancy. Also relaxed: Ta5, 0.02 eV higher (its largest move is S's 0.25 Å); Ta6, 0.09 eV higher (its largest move is Ta's 0.19 Å); Ta1, 0.46 eV higher (its largest move is Ta's 0.28 Å); Ta2, 0.61 eV higher; Ta7, 0.77 eV higher. A further site was relaxed only with that potential, which puts Ta4 higher, though it can misrank them."]}, "run_times": {"this_property": ["The learned potential PET-OMat, relaxations of a supercell with a vacancy (55 atoms, 7 defect positions): 38 s on 16 vCPUs (AMD EPYC).", "r²SCAN relaxation in a fixed cell, 8 runs (18 k-points): from 39 s to 79 s (both of those: 55 atoms, 6 steps) on 16 vCPUs (AMD EPYC), summing to 8.0 min.", "r²SCAN single point, 24 runs: from 22 s (55 atoms, 18 k-points) to 4.5 min (55 atoms, 168 k-points) on 16 vCPUs (AMD EPYC), summing to 33 min.", "r²SCAN single point (14 atoms, 72 k-points): 14 s on 4 vCPUs (AMD EPYC).", "Together these used 11 vCPU-hours.", "Its runs, timed or not, include those on the perfect crystal, but not any shared ones behind its element's energy."]}}